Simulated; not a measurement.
{"formula": "Rb3Tl3MnCl8", "space_group": "R-3m", "property": "refractive index and optical absorption", "method": {"name": "r²SCAN+U+rVV10 by independent particles, moved to HSE06's gap, without excitons, local fields, phonons or spin–orbit coupling", "program": "dft", "known_error": "We have no test on magnets, and in our tests on 54 other crystals with direct gaps over 1.2 eV, it missed the refractive index measured below the gap by 3% on average."}, "notes": ["In a magnet one shift for all transitions is crude, and those within an ion's own shell, which colour many such crystals, are missing. If p, d or f levels of Tl form a band edge, spin–orbit coupling mixes them, which can brighten a weak or forbidden transition, though not one that parity forbids.", "Spin–orbit coupling, which is left out, narrows the band gap by an estimated 0.26 eV, and may move the onsets by as much.", "The onsets share the error of HSE06's gap. In our tests on 44 magnetic insulators of 3d metals, HSE06 missed the measured gap, mostly an edge of absorption, by 0.7 eV on average, and was usually too wide.", "Coordinates of k are in the reciprocal axes of the conventional cell.", "The remaining notes are on the crystal's structure and ground state.", "In our tests on five chlorides and bromides, the gap in r²SCAN with a U was up to 1.5 eV too narrow.", "With spin–orbit coupling a gap in r²SCAN+U+rVV10 is usually too narrow, so it needn't be nearer the real one than the gap without.", "r²SCAN+U+rVV10 can choose the wrong magnetic order, or give one to a crystal that really has none."], "caution": "The crystal's structure or ground state is in some doubt; see the notes after the results.", "structure": {"cell": {"a": 9.05, "c": 21.693}, "sites": [["Rb", "9d", 0.5, 0, 0.5], ["Tl", "9e", 0.5, 0, 0], ["Mn", "3b", 0, 0, 0.5], ["Cl", "6c", 0, 0, 0.2513], ["Cl", "18h", 0.1346, 0.8654, 0.5689]], "relaxed_in": "r²SCAN+U+rVV10 (U = 1.7 eV on Mn)", "starting_structure": "a calculated one from the Alexandria database"}, "values": {"refractive_index_at_long_wavelengths": 1.74, "electronic_permittivity": 3.02, "refractive_index_at_589_nm": 1.78, "refractive_index_at_589_nm_by_polarisation": {"across c": 1.77, "along c": 1.8}, "birefringence_at_long_wavelengths": 0.027, "birefringence_at_589_nm": 0.031, "abbe_number": 28, "onset_of_direct_absorption_at_1_per_μm_eV": 4.81, "onset_above_band_gap_eV": 0.01, "onset_of_direct_absorption_at_10_per_μm_eV": 5.17, "direct_absorption_at_589_nm_per_μm": 0, "efficiency_of_an_ideal_solar_cell_0.5_μm_thick_by_direct_absorption_percent": 0.0}, "ground_state": {"method": "r²SCAN+U+rVV10", "program": "dft", "energy_above_hull_meV_per_atom": 54, "magnetic_order": "ferromagnetic", "kind_of_order_is_decided_in_this_method": false}, "notes_on_the_results": {"notes": ["Every transition is moved up by 0.69 eV, which makes the least direct gap 4.81 eV, as in HSE06. That is also its band gap, to within 0.02 eV.", "The transition across r²SCAN+U+rVV10's least direct gap, at the zone-boundary point k = (0.5, 0, 0.5), is weak: its Kane energy 2|p|²/m is 0.90 eV, as a mean over polarisations (0.28 across c and 2.1 along c). That is summed over the 2 transitions within about 0.03 eV of the lowest. The first transition at that point whose mean Kane energy is 1 eV or more lies 0.92 eV higher.", "The polarisations' onsets lie close together: their spread, from where one reaches 1 per μm to where all do, is 0.05 eV.", "Up to 12 eV, the mean ε₂, smoothed by 0.1 eV, has peaks of 4.7 at 7.4 eV and 2.5 at 9.6 eV.", "The remaining notes are on the crystal's structure and ground state.", "The magnetic order is undecided, since the lowest states are too close to rank with confidence. The spins lie 8.9 Å or more apart and hardly couple, so they would be paramagnetic at all but the lowest temperatures.", "The gap depends on the order: in r²SCAN+U+rVV10 and on the same k-points, another state, with opposed spins and no net moment, has a gap that is 0.05 eV wider."]}, "run_times": {"this_property": ["HSE06 single point with band energies (15 atoms, 16 k-points, bands at 4 k-points, spin-polarised): 56 s on 16 vCPUs (Intel Xeon).", "r²SCAN+U+rVV10 single point with independent-particle optics (15 atoms, 98 k-points, 164 bands, k·p interpolation between the k-points, spin-polarised): 78 s on 16 vCPUs (Intel Xeon).", "r²SCAN+U+rVV10 single point with independent-particle optics (15 atoms, 98 k-points, 1 k-point for the optics, 47 empty bands, spin-polarised): 50 s on 16 vCPUs (Intel Xeon).", "Together these used 49 vCPU-minutes."]}}